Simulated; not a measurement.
{"formula": "Sr6MgAu", "space_group": "Amm2", "property": "plasma frequency and Fermi velocity", "method": {"name": "r²SCAN", "program": "The DFT code and BoltzTraP2 26.3.1", "known_error": "In our tests on 28 metals, its plasma frequencies missed the measured ones by 13% in the median and were mostly too high, most of all in the magnets Fe and FeSn, at 1.7 and 2.6 times the measured."}, "notes": ["BoltzTraP2 interpolated the bands from 659 irreducible k-points. The sums over the Fermi surface are at 300 K, without spin–orbit coupling. The plasma frequency is Drude's, unscreened. All electrons are taken to have one mean free path λ, which isn't calculated. Correlations that make electrons heavier are left out.", "These are the figures of the magnetic order that is given, and can change much with that order.", "The remaining notes are on the crystal's structure and ground state.", "r²SCAN can give a metal moments that are too large, or that the real one lacks, and can choose the wrong order."], "caution": "The crystal's structure or ground state is in some doubt; see the notes after the results.", "structure": {"cell": {"a": 4.397, "b": 12.142, "c": 13.872}, "sites": [["Sr", "2a", 0, 0, 0], ["Sr", "2b", 0.5, 0, 0.2564], ["Sr", "4d", 0, 0.1653, 0.7213], ["Sr", "4e", 0.5, 0.2226, 0.4773], ["Mg", "2a", 0, 0, 0.4893], ["Au", "2b", 0.5, 0, 0.6088]], "relaxed_in": "r²SCAN", "starting_structure": "a calculated one from the Alexandria database"}, "values": {"plasma_frequency_eV": 2.08, "rms_fermi_velocity_1e5_m_per_s": 2.98, "resistivity_times_mean_free_path_1e-16_ohm_m2": 36.9, "lowest_plasma_frequency_eV": 1.86, "highest_plasma_frequency_eV": 2.36, "resistivity_times_mean_free_path_along_best_axis_1e-16_ohm_m2": 29.2, "resistivity_times_mean_free_path_along_worst_axis_1e-16_ohm_m2": 46.1, "spin_polarisation_of_current_percent": -25}, "ground_state": {"method": "r²SCAN", "program": "dft", "energy_above_hull_meV_per_atom": null, "magnetic_order": "ferromagnetic", "kind_of_order_is_decided_in_this_method": false}, "notes_on_the_results": {"notes": ["The plasma frequency is 2.36 eV along b, 1.99 along c and 1.86 along a, with a root mean square of 2.08.", "The resistivity times λ is 29.2 × 10⁻¹⁶ Ω m² along b, 39.6 along c and 46.1 along a, with a harmonic mean of 36.9.", "The mean plasma frequency is 1.27 eV for the majority spin and 1.65 eV for the minority spin, which add in squares. In these sums the two spins have 0.47 and 0.39 states per eV and atom, with root-mean-square velocities of 2.46 and 3.50 × 10⁵ m/s. With one relaxation time, the current's spin polarisation is 25%, in favour of the minority spin.", "The remaining notes are on the crystal's structure and ground state.", "The magnetic order is undecided, since no order with opposed spins was tried."]}, "run_times": {"this_property": ["r²SCAN single point with band energies, 7 runs (8 atoms, 224 k-points, spin-polarised): from 69 s (bands at 46 k-points) to 3.0 min (bands at 320 k-points) on 16 vCPUs (AMD EPYC), summing to 16 min.", "BoltzTraP2, band interpolation and Boltzmann transport, 4 runs (8 atoms): from 3 s (10 bands, 46 irreducible k-points) to 6 s (11 bands, 659 irreducible k-points) on 4 vCPUs (AMD EPYC), summing to 16 s.", "Together these used 4.2 vCPU-hours."]}}